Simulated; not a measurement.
{"material": "BaSi₆ on InP(001)", "family": "metallic compounds on III–V and II–VI semiconductors", "design": {"semiconductor": "InP", "face": "(001)", "contact": "BaSi6"}, "name": "BaSi₆ on InP(001)", "semiconductor": "InP", "semiconductor_face": "(001)", "contact": "BaSi6", "contact_structure": "relaxed from COD 8103027", "contact_space_group": "Cmcm", "spin": "none, so any magnetic order is left out", "terminating_element": null, "segregated_element": null, "method": "Periodic cells of alternating semiconductor and contact, each with two interfaces and its own orientation of the contact, which takes the strain. The learned potential PET-MAD chose each cell's endings and arrangement. Our DFT code then relaxed all but the semiconductor's middle in r²SCAN (PAW, 480 eV). A barrier joins r²SCAN's Fermi level to the bulk's HSE06 band edges through the electrostatic potential in that middle, with spin–orbit coupling in the valence edge. It and the interface energy are means of the cell's two interfaces. The interface energy is against the bulk semiconductor and the strained contact, whose strain energy is the learned potential's, at the chemical potentials given, which are in the middle of any range that is left free, and against the pure element for any added atoms. That with no reservoir has each cell at the potentials that favour it least, of those that the two crystals allow. A relaxation has settled once its forces are under 0.12 eV/Å and the next step promises under 0.03 eV, or once they are under 0.35 eV/Å and two steps have gained under 0.03 eV.", "check_against_measurements": {"summary": "This method failed its comparison with measurements on such contacts. Against 47 published barriers of cleanly laid contacts on III–V crystals, nearly all pure metals and two on an antimony-covered face, it was 0.30 eV off (root mean square), and 0.19 eV too low on average. The difference between two contacts on one crystal was 0.22 eV off, which is worse than the 0.17 eV of predicting none, though the difference between two semiconductors under one metal did beat that. These compounds, the ordered alloys and interface energies are unchecked. So these values are this method's, and aren't known to be a real contact's.", "properties": {}}, "notes": ["every interface is clean and at 0 K; the search lets the outer 3 to 4 Å of each crystal mix, which for a reactive metal can take up most or all of the contact, as that may be only 11 Å thick", "the search is short and can miss the lowest arrangement, and the barriers have no image lowering or band bending", "the k-mesh is shifted to leave out the zone's centre, so states at a band's very edge aren't sampled; a negative barrier means that the Fermi level lies in the band, and its size is rough", "VASP supplied the band edges' small steps from the k-mesh to the true extrema, and the spin–orbit shift"], "caution": "Some of these results are doubtful; see the notes after them.", "electron_barrier_eV": 0.36, "hole_barrier_eV": 0.98, "hse06_band_gap_eV": 1.34, "interface_energy_J_per_m2": -0.64, "interface_energy_with_no_reservoir_J_per_m2": -0.25, "values_are": "means over the cells", "cells_without_a_result": 0, "barrier_standard_error_eV": 0.48, "barrier_standard_error_is": "from the difference between a cell's two interfaces", "chemical_potentials_against_the_elements_eV": {"In": -0.38, "P": -0.38, "Ba": -0.32, "Si": -0.05}, "cells": [{"contact_face": "(001)", "contact_strains_percent": [4.4, -4.5], "area_angstrom2": 69.7, "formula": "Ba12In32P36Si36", "electron_barrier_eV": 0.36, "hole_barrier_eV": 0.98, "interface_energy_J_per_m2": -0.64, "rough_electron_barriers_at_the_semiconductors_upper_and_lower_faces_from_the_field_in_its_middle_eV": [0.84, -0.12], "k_mesh": [4, 2, 1], "largest_force_eV_per_angstrom": 0.066, "relaxation_settled": true, "thickest_mixed_layer_angstrom": 0.0, "contact_atoms": 48, "contact_atoms_over_3.6_angstrom_from_the_semiconductors": 39, "structure_from_the_learned_potential": {"lattice_angstrom": [[4.174, 4.174, 0.0], [-8.349, 8.349, 0.0], [3.214, -2.595, 42.193]], "species": ["Si", "Si", "Si", "Si", "Si", "Si", "Si", "Si", "Si", "Ba", "Ba", "Ba", "Ba", "Ba", "P", "P", "P", "P", "In", "In", "In", "In", "P", "P", "P", "P", "In", "In", "In", "In", "P", "P", "P", "P", "In", "In", "In", "In", "P", "P", "P", "P", "In", "In", "In", "In", "P", "P", "P", "P", "In", "In", "In", "In", "P", "P", "P", "P", "In", "In", "In", "In", "P", "P", "P", "P", "In", "In", "In", "In", "P", "P", "P", "P", "In", "In", "In", "In", "P", "P", "P", "P", "Ba", "Ba", "Ba", "Ba", "Si", "Si", "Si", "Si", "Si", "Si", "Si", "Si", "Si", "Si", "Si", "Si", "Si", "Si", "Si", "Si", "Si", "Si", "Ba", "Ba", "Ba", "Si", "Si", "Si", "Si", "Si", "Si", "Si", "Si", "Si"], "cartesian_positions_angstrom": [[1.737, 2.316, -17.726], [-2.292, 9.189, -17.68], [-2.352, 3.698, -17.512], [2.641, 4.502, -17.089], [-5.597, 7.22, -17.073], [-1.39, 5.85, -17.038], [-7.336, 8.9, -16.273], [-3.107, 7.395, -16.239], [1.003, 6.079, -16.131], [-4.328, 10.23, -15.479], [-2.113, 4.196, -13.537], [1.996, 4.329, -13.329], [-1.995, 8.245, -13.116], [-6.281, 8.32, -13.024], [-0.036, 2.151, -11.999], [-4.186, 10.436, -12.009], [0.011, 6.245, -11.918], [-4.129, 6.213, -11.929], [-2.076, 2.135, -10.343], [2.036, 2.167, -10.354], [-2.061, 6.176, -10.301], [-2.048, 10.391, -10.299], [-6.267, 8.371, -8.925], [2.101, 4.211, -8.87], [-2.094, 8.307, -8.864], [-2.081, 4.15, -8.806], [4.187, 4.172, -7.394], [0.022, 4.17, -7.365], [-0.013, 8.348, -7.363], [-4.193, 8.354, -7.397], [0.008, 2.075, -5.909], [0.001, 6.258, -5.901], [-4.181, 6.272, -5.913], [-4.173, 10.435, -5.919], [-2.087, 10.436, -4.428], [-6.262, 10.436, -4.428], [2.087, 6.262, -4.428], [-2.087, 6.262, -4.428], [-6.262, 8.349, -2.952], [2.087, 4.174, -2.952], [-2.087, 4.174, -2.952], [-2.087, 8.349, -2.952], [0.0, 8.349, -1.476], [-4.174, 8.349, -1.476], [4.174, 4.174, -1.476], [0.0, 4.174, -1.476], [-4.174, 6.262, 0.0], [-4.174, 10.436, 0.0], [0.0, 2.087, 0.0], [0.0, 6.262, 0.0], [2.087, 6.262, 1.476], [-2.087, 6.262, 1.476], [-2.087, 10.436, 1.476], [2.087, 2.087, 1.476], [-2.087, 4.174, 2.952], [-2.087, 8.349, 2.952], [-6.262, 8.349, 2.952], [2.087, 4.174, 2.952], [4.174, 4.174, 4.428], [0.0, 4.174, 4.428], [0.0, 8.349, 4.428], [-4.174, 8.349, 4.428], [0.001, 2.086, 5.902], [0.01, 6.257, 5.9], [-4.176, 6.26, 5.894], [-4.185, 10.438, 5.898], [-2.094, 10.445, 7.375], [2.082, 2.093, 7.397], [2.093, 6.25, 7.398], [-2.086, 6.252, 7.375], [-2.103, 8.348, 8.817], [-6.261, 8.348, 8.855], [-2.092, 4.168, 8.853], [2.098, 4.169, 8.889], [-0.036, 8.353, 10.306], [-4.166, 8.341, 10.329], [-0.014, 4.173, 10.346], [-8.321, 8.33, 10.369], [-4.185, 6.252, 11.88], [-0.03, 6.297, 11.917], [0.016, 2.079, 11.966], [-4.144, 10.386, 11.964], [2.086, 4.18, 13.277], [-2.119, 4.222, 13.297], [-6.232, 8.271, 13.396], [-2.099, 8.314, 13.435], [-4.097, 6.232, 15.851], [0.024, 4.818, 15.926], [-4.188, 11.778, 15.92], [-2.432, 10.21, 16.698], [-2.43, 4.655, 16.78], [1.714, 3.237, 16.772], [0.837, 6.651, 17.215], [-3.324, 8.034, 17.206], [0.819, 1.065, 17.229], [-1.252, 7.293, 18.345], [-1.268, 1.736, 18.346], [-5.442, 8.679, 18.317], [-2.187, 5.171, 19.085], [1.977, 3.774, 19.062], [-6.363, 6.538, 19.016], [-4.686, 4.976, 19.706], [-0.49, 3.593, 19.715], [-4.687, 10.535, 19.678], [0.746, 6.356, 20.921], [-7.639, 9.114, 20.878], [-3.466, 7.733, 20.902], [-4.7, 4.987, 22.14], [-0.472, 3.599, 22.151], [-4.705, 10.534, 22.112], [-2.204, 5.14, 22.8], [2.007, 3.772, 22.823], [-6.419, 6.539, 22.781], [-1.261, 7.285, 23.437], [-1.179, 1.723, 23.492], [-5.506, 8.689, 23.461]]}, "structure_relaxed_in_r2scan": {"lattice_angstrom": [[4.174, 4.174, 0.0], [-8.349, 8.349, 0.0], [3.25, -2.581, 42.181]], "species": ["Si", "Si", "Si", "Si", "Si", "Si", "Si", "Si", "Si", "Ba", "Ba", "Ba", "Ba", "Ba", "P", "P", "P", "P", "In", "In", "In", "In", "P", "P", "P", "P", "In", "In", "In", "In", "P", "P", "P", "P", "In", "In", "In", "In", "P", "P", "P", "P", "In", "In", "In", "In", "P", "P", "P", "P", "In", "In", "In", "In", "P", "P", "P", "P", "In", "In", "In", "In", "P", "P", "P", "P", "In", "In", "In", "In", "P", "P", "P", "P", "In", "In", "In", "In", "P", "P", "P", "P", "Ba", "Ba", "Ba", "Ba", "Si", "Si", "Si", "Si", "Si", "Si", "Si", "Si", "Si", "Si", "Si", "Si", "Si", "Si", "Si", "Si", "Si", "Si", "Ba", "Ba", "Ba", "Si", "Si", "Si", "Si", "Si", "Si", "Si", "Si", "Si"], "cartesian_positions_angstrom": [[1.748, 2.328, -17.702], [-2.274, 9.188, -17.617], [-2.37, 3.691, -17.492], [2.635, 4.516, -17.074], [-5.576, 7.244, -17.063], [-1.398, 5.862, -17.059], [-7.358, 8.914, -16.289], [-3.123, 7.366, -16.244], [0.959, 6.068, -16.141], [-4.289, 10.267, -15.44], [-2.129, 4.206, -13.569], [1.989, 4.342, -13.361], [-1.981, 8.227, -13.154], [-6.279, 8.314, -13.029], [-0.028, 2.155, -11.986], [-4.185, 10.432, -11.997], [0.017, 6.242, -11.916], [-4.131, 6.206, -11.911], [-2.068, 2.133, -10.352], [2.047, 2.168, -10.354], [-2.059, 6.175, -10.31], [-2.053, 10.381, -10.298], [-6.267, 8.368, -8.931], [2.102, 4.213, -8.872], [-2.093, 8.298, -8.866], [-2.081, 4.148, -8.814], [4.192, 4.17, -7.398], [0.024, 4.169, -7.369], [-0.013, 8.346, -7.367], [-4.194, 8.35, -7.402], [0.007, 2.076, -5.916], [0.0, 6.257, -5.907], [-4.181, 6.269, -5.92], [-4.174, 10.434, -5.926], [-2.087, 10.436, -4.428], [-6.262, 10.436, -4.428], [2.087, 6.262, -4.428], [-2.087, 6.262, -4.428], [-6.262, 8.349, -2.952], [2.087, 4.174, -2.952], [-2.087, 4.174, -2.952], [-2.087, 8.349, -2.952], [0.0, 8.349, -1.476], [-4.174, 8.349, -1.476], [4.174, 4.174, -1.476], [0.0, 4.174, -1.476], [-4.174, 6.262, 0.0], [-4.174, 10.436, 0.0], [0.0, 2.087, 0.0], [0.0, 6.262, 0.0], [2.087, 6.262, 1.476], [-2.087, 6.262, 1.476], [-2.087, 10.436, 1.476], [2.087, 2.087, 1.476], [-2.087, 4.174, 2.952], [-2.087, 8.349, 2.952], [-6.262, 8.349, 2.952], [2.087, 4.174, 2.952], [4.174, 4.174, 4.428], [0.0, 4.174, 4.428], [0.0, 8.349, 4.428], [-4.174, 8.349, 4.428], [0.0, 2.087, 5.896], [0.008, 6.259, 5.895], [-4.175, 6.261, 5.89], [-4.184, 10.438, 5.893], [-2.092, 10.442, 7.375], [2.082, 2.092, 7.395], [2.093, 6.25, 7.396], [-2.085, 6.252, 7.377], [-2.098, 8.349, 8.819], [-6.263, 8.348, 8.848], [-2.086, 4.169, 8.849], [2.098, 4.17, 8.878], [-0.023, 8.35, 10.304], [-4.169, 8.345, 10.322], [-0.006, 4.169, 10.342], [-8.325, 8.335, 10.361], [-4.187, 6.258, 11.878], [-0.022, 6.29, 11.908], [0.012, 2.08, 11.95], [-4.152, 10.395, 11.946], [2.093, 4.178, 13.283], [-2.11, 4.234, 13.284], [-6.234, 8.268, 13.367], [-2.09, 8.326, 13.368], [-4.118, 6.193, 15.869], [0.016, 4.799, 15.935], [-4.172, 11.752, 15.937], [-2.394, 10.216, 16.708], [-2.408, 4.661, 16.784], [1.751, 3.239, 16.761], [0.853, 6.643, 17.19], [-3.305, 8.027, 17.176], [0.848, 1.061, 17.208], [-1.28, 7.299, 18.349], [-1.29, 1.736, 18.338], [-5.453, 8.681, 18.316], [-2.217, 5.169, 19.109], [1.947, 3.767, 19.076], [-6.39, 6.537, 19.046], [-4.704, 4.979, 19.71], [-0.508, 3.592, 19.707], [-4.704, 10.54, 19.679], [0.731, 6.347, 20.916], [-7.647, 9.099, 20.882], [-3.48, 7.722, 20.909], [-4.701, 4.998, 22.167], [-0.485, 3.61, 22.159], [-4.722, 10.544, 22.124], [-2.221, 5.148, 22.772], [1.986, 3.775, 22.774], [-6.432, 6.535, 22.776], [-1.259, 7.296, 23.472], [-1.189, 1.73, 23.497], [-5.506, 8.71, 23.49]]}}], "notes_on_the_results": {"notes": ["in cell 1 the two interfaces together are rich in the semiconductor's anions, as the search could choose among a face's endings and add atoms; a real contact with fewer to draw on could have another barrier", "at electron barriers under 0.09 eV the Fermi level is inside r²SCAN's own conduction band, whose electrons may hold the barrier up", "a negative interface energy may mean that the two crystals gain by reacting, or may come from where a free chemical potential was put in its range. The barrier is that of the arrangements found, and another search could give a different one", "the search could add or remove atoms at the chemical potentials given, as if from a reservoir, and the interface energy includes what that gained; had the two crystals been their only source, with pure elements left over, the same cells would give −0.25 J/m², or less if those elements reacted in turn"]}, "run_times": ["structure search with the learned potential PET-MAD (116 atoms): 994 s on 16 vCPUs (AMD EPYC).", "r²SCAN relaxation in our DFT code (116 atoms): 89 s on 16 vCPUs (Intel Xeon).", "r²SCAN single point in our DFT code (116 atoms): 138 s on 16 vCPUs (AMD EPYC)."]}